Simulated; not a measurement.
{"formula": "CaPdIn", "space_group": "Pnma", "property": "dilute substitutional solute", "of": {"solute": "Y"}, "method": {"name": "r²SCAN supercell, relaxed in a fixed cell and corrected for its strain", "program": "dft", "known_error": "In pure non-magnetic metals, plain r²SCAN missed 22 measured heats of solution by 0.13 eV on average and up to 0.5, 32 changes of volume by 0.6 Å³ and up to 3.8, with transition metals' the worst, and 18 bindings with a vacancy by 0.07 eV and up to 0.2, and all three heats at saturation were 0.3 to 0.7 eV too high; no compound was checked."}, "notes": ["One atom of Y took the place of one of Ca or In or Pd in a supercell of 48 atoms that repeats every 11.2 Å, and the atoms were relaxed in the fixed cell. Each of three unlike sites was calculated."], "structure": {"cell": {"a": 7.318, "b": 4.395, "c": 8.444}, "sites": [["Ca", "4c", 0.0323, 0.25, 0.1786], ["Pd", "4c", 0.2697, 0.25, 0.8736], ["In", "4c", 0.1469, 0.25, 0.5623]], "relaxed_in": "r²SCAN", "starting_structure": "a calculated one from the Materials Project"}, "values": {"replaces": "Ca", "heat_of_solution_from_its_element_eV": -1.36, "chemical_potential_of_the_replaced_atom_for_that_heat_from_its_element_eV": -1.05, "heat_of_solution_at_saturation_eV": 0.09, "change_of_volume_Å3_per_solute_atom": -2.5}, "ground_state": {"method": "r²SCAN", "program": "dft", "energy_above_hull_meV_per_atom": 0, "magnetic_order": "none"}, "notes_on_the_results": {"notes": ["Its heat of solution on Ca is −1.36 eV, counted from hcp Y (space group P6_3/mmc, ferromagnetic in r²SCAN, unlike the real metal; the moments lower that metal by about 40 meV per Y atom), so dissolving it gives off heat. That is for the growth of the host that favours the solute most, with a chemical potential, counted from the element at 0 K, of −1.05 eV for Ca, in equilibrium with solid CaPdIn₂ from the Materials Project and solid CaPd₃In₂ from our own calculations. The heat would be −0.17 eV on In and 1.80 eV on Pd, in the growth that favours each. So those differences needn't be site preferences. The Y prefers the site of Ca to that of In by 1.43 eV where the host is grown poorest in Ca, and the site of Ca to that of In by 0.53 eV where it is poorest in In or Pd. At saturation the heat on Ca is 0.09 eV, with chemical potentials, counted from the elements at 0 K, of −0.78 eV for Y and −0.39 eV for Ca, in equilibrium with solid YPdIn from the Materials Project. The higher the heat at saturation, the less dissolves.", "With the Y on Ca, relaxing moves the nearest atoms: 5 Pd by 0.07 Å inwards on average; 6 In by under 0.01 Å. The Y ends 0.03 Å off the site, and as nearest neighbours has 5 Pd at 3.01 to 3.09 Å and 6 In at 3.34 to 3.51 Å. By the cell's stress and the host's bulk modulus, each atom of Y would shrink the crystal by 2.5 Å³, or 11% of a mean atom's volume. This state has no moments, and no run started with one on the solute.", "On In the Y would change the volume by +10.5 Å³, and has 4 Pd at 2.76 to 2.80 Å and 2 In at 3.24 Å. On Pd it would change the volume by +21.9 Å³, and has 4 In at 2.97 to 3.10 Å and 5 Ca at 3.22 to 3.42 Å.", "No site between the atoms was calculated. Each cell was relaxed again after the Y had been pushed 0.3 Å off its place, so that no symmetry could hold it. That gained no more than 0.02 eV. A lower form may still have been missed. Zero-point motion and the entropy of vibrations are left out."]}, "run_times": {"this_property": ["Choice of a supercell: 2 s on 16 vCPUs (AMD EPYC).", "r²SCAN single point, 9 runs: from 18 s (12 atoms, 512 k-points) to 3.5 min (48 atoms, 128 k-points) on 16 vCPUs (AMD EPYC), summing to 13 min.", "r²SCAN relaxation in a fixed cell, 9 runs (48 atoms, 16 k-points): from 35 s (3 steps) to 73 s (5 steps) on 16 vCPUs (AMD EPYC), summing to 7.6 min.", "Together these used 5.5 vCPU-hours.", "Its runs, timed or not, include those on the perfect crystal, but not any shared ones behind its elements' energies and its competing phases."]}}